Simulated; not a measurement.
{"formula": "MgTi2O5", "space_group": "Cmcm", "property": "the volume at which its energy is least, and the bulk modulus", "method": {"name": "AFQMC on the volume, starting from the crystal as relaxed in r²SCAN", "program": "Our DFT code; VASP 6.6.1", "by_quantity": ["bulk modulus: AFQMC, under hydrostatic pressure; in a supercell of 16 atoms, carried to the infinite crystal by the RPA", "volume: AFQMC; in a supercell of 16 atoms, carried to the infinite crystal by the RPA"], "in_general": "Auxiliary-field quantum Monte Carlo (AFQMC), without a constraint, in a supercell of up to 168 electrons, carried to the infinite crystal by Hartree–Fock and the random-phase approximation (RPA). It takes three volumes, without vibrations. For twelve simple crystals its volumes lay 0.9% above the measurements in Goldzak et al. (2022) on average, and r²SCAN's 1.2%. Its bulk moduli missed by 2% (at most 8%), and r²SCAN's by 3%. Our DFT code does the random walk, with harder atomic datasets than a ground state's, at their own cutoff. VASP gives Hartree–Fock and the RPA. Our own scripts choose the supercells, extrapolate in the basis and the k-mesh, and add the parts.", "caveats": ["Our DFT code calculated the energy by auxiliary-field quantum Monte Carlo (AFQMC) at 10.27, 11.35 and 12.54 Å³ per atom, in a supercell of 16 atoms at one k-point, with a basis made from PBEsol's orbitals. VASP carried it to the infinite crystal by the random-phase approximation (RPA) on Hartree–Fock orbitals. The cell's shape changes as it does under a slight pressure in r²SCAN. At each volume, r²SCAN relaxed the atoms.", "The errors are judged from the walk's noise, and from our tests on other crystals against measurements and in larger supercells.", "Real samples have Mg and Ti partly exchanged. This is the fully ordered structure."]}, "notes": ["Our DFT code calculated the energy by auxiliary-field quantum Monte Carlo (AFQMC) at 10.27, 11.35 and 12.54 Å³ per atom, in a supercell of 16 atoms at one k-point, with a basis made from PBEsol's orbitals. VASP carried it to the infinite crystal by the random-phase approximation (RPA) on Hartree–Fock orbitals. The cell's shape changes as it does under a slight pressure in r²SCAN. At each volume, r²SCAN relaxed the atoms.", "The errors are judged from the walk's noise, and from our tests on other crystals against measurements and in larger supercells. The curve's shape is r²SCAN's: the volume takes only its slope from AFQMC, and the bulk modulus its curvature too."], "structure": {"cell": {"a": 3.728, "b": 9.724, "c": 10.015}, "sites": [["Mg", "4c", 0, 0.196, 0.25], ["Ti", "8f", 0, 0.1328, 0.5672], ["O", "4c", 0, 0.7833, 0.25], ["O", "8f", 0, 0.0465, 0.113], ["O", "8f", 0, 0.3137, 0.0623]], "relaxed_in": "r²SCAN", "starting_structure": "a calculated one from the Materials Project"}, "values": {"volume_by_AFQMC_in_Å³_per_atom": 11.32, "correction_by_AFQMC_to_the_volume_in_%": -0.3, "bulk_modulus_by_AFQMC_in_GPa": 182}, "notes_on_the_results": {"notes": ["Volume by AFQMC: 11.32 ± 0.14 Å³ per atom, with the atoms at rest, which is 0.3% smaller than r²SCAN's 11.35. The difference is no more than the error, so it doesn't settle which volume is the larger.", "Bulk modulus by AFQMC: 182 ± 13 GPa, at that volume. On the same path r²SCAN gives 174 GPa, at its own volume.", "From the smallest volume to the largest, AFQMC's energy changes by −3 meV per atom, and r²SCAN's by −9. Of AFQMC's, Hartree–Fock gives 7, the RPA's correlation 47 and the walk −57.", "Found in the same way, and set against r²SCAN's, the volume with Hartree–Fock alone is about 1% smaller, and with the RPA on Hartree–Fock orbitals it is about 2% smaller."], "on_the_method": {"uncertainty_of_the_calculation": {"bulk modulus": "13 GPa", "volume": "0.14 Å³ per atom"}}}, "run_times": {"this_calculation": ["Our DFT code, PBEsol ground state (16 atoms, 24 k-points): 17 s on 4 vCPUs (Intel Xeon).", "Our DFT code, r²SCAN relaxation in a fixed cell, 6 runs (16 atoms, 240 k-points): from 18 s (5 steps) to 90 s (7 steps) on 16 vCPUs, summing to 4.6 min.", "Our DFT code, free-projection AFQMC energy with its PBEsol orbitals, 3 runs (16 atoms, 1 k-point, 80 correlated electrons, 260 orbitals): from 12 min to 14 min (both of those: statistical error of 1.5 meV per atom) on 32 vCPUs (AMD EPYC), summing to 38 min."]}}